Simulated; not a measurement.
{"material": "amorphous Ti₀.₆Ba₀.₄O₁.₆ on GaN", "family": "amorphous insulators on GaN and silicon carbide", "design": {"channel": "GaN", "host": "Ti", "guest": "Ba", "share": 0.4, "nitrogen": 0}, "what": "one cell of amorphous Ti₀.₆Ba₀.₄O₁.₆", "formula": "Ba15Ti23O61", "method": "Quenched from the melt with the learned potential PET-MAD, which also gave the vibrations, and relaxed with its cell in r²SCAN (our DFT code). The gap with vibrations is from one snapshot, so its difference from the gap at rest is noisy. A gap is at Γ. It passes over one filled level for every 20 anions, and up to as many empty ones that are spread over fewer than ten atoms. The optical permittivity is from r²SCAN in VASP.", "check_against_measurements": {"summary": "Barriers for holes were compared with 18 photoemission values from three groups, mostly of simple oxides on GaN. A change of insulator within one group's values was 0.63 eV off, against 1.03 eV for predicting no change, but among the metal oxides alone it was hardly better than predicting no change. Barriers for electrons failed the same check (1.6 eV off, no better than no change), and oxynitrides, the interface's own dipole and the other properties are unchecked.", "properties": {"barrier for holes": {"bar": "missed, with an error in a change of 0.63 eV, where 0.5 was allowed and predicting no change gives 1.03", "least_change_taken_as_resolved": "0.65 eV"}}, "failed": {"barrier for electrons": "an error in a change of 1.63 eV, against a bar of 0.50 and 1.60 for predicting no change"}}, "known_limit": "Against 12 measured cases on GaN and SiC, ten of this method's conduction edges were within about 0.8 eV, as often high as low. MgO's was about 3 eV too low, and that of an oxide of Al and Ti 1.5 eV too high. So a change in the barrier for electrons between insulators was no better than predicting none.", "caveats": ["By our own rule, a cell is partly crystallised if its cations' strongest Bragg peak is over half a perfect crystal's. Glassy ones have 0.15 to 0.4 of it, and some lie between.", "The hybrid's gaps of these glasses can miss those of real films by about 2 eV either way. Silica's is 9.9 eV against a measured 8.9 (Afanas'ev and Stesmans, 2000), and MgO's barriers on GaN are 2.3 eV for holes and 0.1 for electrons, against a measured 1.2 and 2.8 (Supardan and colleagues, 2019)."], "quench_ps": 15.0, "partly_crystallised": false, "density_g_cm3": 4.129, "optical_permittivity_zz": 3.674, "gap_ev": {"r2scan": 3.675, "hse06": 4.876, "dielectric_dependent_pbe0": 5.859, "dielectric_dependent_pbe0_with_vibrations": 5.564}, "cations": {"Ba": {"anions_around": 6.533, "median_bond_angstrom": 2.72}, "Ti": {"anions_around": 4.826, "median_bond_angstrom": 1.882}}, "largest_force_left_ev_angstrom": 0.023, "structure_from_learned_potential": {"lattice_angstrom": [[11.861, 0.0, 0.0], [0.0, 11.861, 0.0], [0.0, 0.0, 11.861]], "sites_fractional": [["Ba", 0.7918, 0.7245, 0.8508], ["O", 0.5809, 0.3973, 0.6964], ["O", 0.883, 0.1047, 0.9634], ["Ti", 0.7411, 0.1559, 0.9141], ["Ba", 0.2662, 0.0925, 0.1766], ["Ti", 0.9124, 0.0485, 0.7504], ["Ti", 0.3405, 0.0877, 0.508], ["Ti", 0.3484, 0.871, 0.7336], ["O", 0.8991, 0.2739, 0.5165], ["O", 0.7767, 0.2907, 0.8645], ["O", 0.8345, 0.7859, 0.2185], ["Ti", 0.5476, 0.6953, 0.3721], ["O", 0.92, 0.0322, 0.5978], ["O", 0.8796, 0.5122, 0.4691], ["O", 0.6576, 0.4017, 0.4702], ["Ti", 0.7313, 0.4617, 0.3386], ["Ti", 0.4775, 0.459, 0.808], ["O", 0.8532, 0.5164, 0.2043], ["Ba", 0.4615, 0.6695, 0.0255], ["Ti", 0.5041, 0.9373, 0.9015], ["O", 0.0373, 0.1566, 0.7448], ["O", 0.892, 0.515, 0.8362], ["O", 0.9898, 0.1134, 0.3935], ["O", 0.4108, 0.53, 0.6798], ["Ti", 0.0255, 0.1511, 0.5372], ["Ba", 0.5403, 0.1745, 0.7031], ["O", 0.483, 0.9461, 0.7343], ["O", 0.3199, 0.1626, 0.6572], ["Ti", 0.5268, 0.1319, 0.0526], ["Ba", 0.0687, 0.8387, 0.605], ["Ba", 0.6453, 0.8859, 0.1885], ["O", 0.9483, 0.9163, 0.8037], ["Ti", 0.9687, 0.4076, 0.2109], ["O", 0.2208, 0.9624, 0.7699], ["Ba", 0.6853, 0.958, 0.547], ["Ba", 0.9793, 0.8991, 0.3139], ["O", 0.5718, 0.5363, 0.8883], ["Ba", 0.1, 0.8322, 0.9489], ["O", 0.5997, 0.8415, 0.9579], ["O", 0.4293, 0.3483, 0.5153], ["Ba", 0.7005, 0.4274, 0.0337], ["O", 0.4136, 0.2386, 0.0639], ["O", 0.1491, 0.0692, 0.5778], ["O", 0.5074, 0.589, 0.4967], ["O", 0.3125, 0.9335, 0.513], ["Ti", 0.0201, 0.5538, 0.7708], ["Ti", 0.8454, 0.1831, 0.3617], ["O", 0.0253, 0.4647, 0.6363], ["O", 0.147, 0.7823, 0.3976], ["O", 0.1265, 0.4949, 0.8679], ["O", 0.5259, 0.7001, 0.2267], ["O", 0.9487, 0.7123, 0.0223], ["Ti", 0.9944, 0.3956, 0.4925], ["O", 0.3769, 0.7156, 0.4094], ["O", 0.4579, 0.3053, 0.8495], ["Ti", 0.5308, 0.4444, 0.5547], ["Ba", 0.7893, 0.4109, 0.6727], ["O", 0.4917, 0.0889, 0.514], ["O", 0.7248, 0.6509, 0.0491], ["O", 0.2467, 0.5527, 0.5142], ["O", 0.7253, 0.1315, 0.4245], ["O", 0.293, 0.8989, 0.2531], ["O", 0.8331, 0.3272, 0.3034], ["O", 0.8822, 0.7828, 0.4883], ["O", 0.0491, 0.4231, 0.3418], ["O", 0.5918, 0.0766, 0.9043], ["Ti", 0.2868, 0.8432, 0.3883], ["O", 0.0516, 0.023, 0.1209], ["Ba", 0.2471, 0.3813, 0.6517], ["Ba", 0.5325, 0.2338, 0.3469], ["O", 0.3744, 0.823, 0.8734], ["Ba", 0.1993, 0.586, 0.3016], ["O", 0.2171, 0.3467, 0.0477], ["Ti", 0.1933, 0.4969, 0.0115], ["O", 0.0331, 0.7009, 0.7657], ["O", 0.5392, 0.0808, 0.1896], ["O", 0.6011, 0.8294, 0.4043], ["Ti", 0.808, 0.6517, 0.4968], ["O", 0.8412, 0.0821, 0.2292], ["O", 0.4234, 0.0072, 0.012], ["Ti", 0.1963, 0.1098, 0.7335], ["O", 0.2503, 0.6151, 0.0811], ["O", 0.2319, 0.2141, 0.8571], ["O", 0.6989, 0.6173, 0.3803], ["O", 0.7611, 0.0804, 0.764], ["Ti", 0.3604, 0.6325, 0.5579], ["O", 0.9717, 0.2662, 0.1297], ["O", 0.6709, 0.2064, 0.0469], ["Ba", 0.0141, 0.3028, 0.9129], ["O", 0.1081, 0.2873, 0.5213], ["O", 0.0602, 0.4815, 0.1126], ["Ti", 0.9348, 0.1147, 0.1133], ["O", 0.3098, 0.7487, 0.6499], ["O", 0.7569, 0.638, 0.6349], ["Ti", 0.8498, 0.6674, 0.1276], ["O", 0.6271, 0.4298, 0.2439], ["O", 0.3422, 0.4635, 0.9175], ["Ti", 0.332, 0.3017, 0.9464], ["O", 0.3154, 0.1504, 0.3769]]}, "structure_after_r2scan": {"lattice_angstrom": [[12.017, -0.001, 0.175], [-0.001, 12.016, -0.117], [0.175, -0.117, 11.525]], "sites_fractional": [["Ba", 0.7838, 0.7355, 0.8243], ["O", 0.582, 0.4061, 0.7085], ["O", 0.8675, 0.103, 0.9756], ["Ti", 0.7403, 0.162, 0.9132], ["Ba", 0.2593, 0.0764, 0.1767], ["Ti", 0.9081, 0.0498, 0.7311], ["Ti", 0.3458, 0.0905, 0.5083], ["Ti", 0.3549, 0.88, 0.7135], ["O", 0.9079, 0.2687, 0.5138], ["O", 0.7923, 0.2938, 0.8708], ["O", 0.8088, 0.7847, 0.2446], ["Ti", 0.5484, 0.6858, 0.36], ["O", 0.9303, 0.0297, 0.5753], ["O", 0.8745, 0.5021, 0.4657], ["O", 0.6564, 0.4004, 0.4733], ["Ti", 0.7298, 0.4586, 0.3371], ["Ti", 0.4701, 0.4648, 0.8168], ["O", 0.8467, 0.5154, 0.2069], ["Ba", 0.4262, 0.6869, 0.0226], ["Ti", 0.5105, 0.9305, 0.8902], ["O", 0.0366, 0.1476, 0.7412], ["O", 0.8791, 0.5145, 0.8355], ["O", 0.0024, 0.1217, 0.3754], ["O", 0.4116, 0.5322, 0.6806], ["Ti", 0.0366, 0.1516, 0.5219], ["Ba", 0.5389, 0.1847, 0.7039], ["O", 0.4945, 0.9495, 0.7196], ["O", 0.3216, 0.1672, 0.6591], ["Ti", 0.5219, 0.1288, 0.0452], ["Ba", 0.0726, 0.8329, 0.6203], ["Ba", 0.6392, 0.8861, 0.1764], ["O", 0.926, 0.9176, 0.789], ["Ti", 0.963, 0.4025, 0.2052], ["O", 0.2264, 0.9656, 0.7626], ["Ba", 0.6599, 0.9611, 0.5389], ["Ba", 0.9682, 0.8949, 0.3332], ["O", 0.5532, 0.5439, 0.9102], ["Ba", 0.0637, 0.803, 0.9868], ["O", 0.6003, 0.829, 0.9448], ["O", 0.4364, 0.3437, 0.5292], ["Ba", 0.7039, 0.4398, 0.0246], ["O", 0.3948, 0.2191, 0.0618], ["O", 0.1602, 0.0728, 0.5673], ["O", 0.5009, 0.5791, 0.4836], ["O", 0.3368, 0.9351, 0.5273], ["Ti", 0.008, 0.5499, 0.7721], ["Ti", 0.8461, 0.1866, 0.3673], ["O", 0.0201, 0.4668, 0.6304], ["O", 0.1587, 0.8055, 0.4101], ["O", 0.1153, 0.4809, 0.8567], ["O", 0.5399, 0.6879, 0.2078], ["O", 0.0199, 0.7204, 0.1963], ["Ti", 0.9991, 0.3933, 0.4866], ["O", 0.3759, 0.7082, 0.3993], ["O", 0.4503, 0.3125, 0.8557], ["Ti", 0.5307, 0.4472, 0.5623], ["Ba", 0.7878, 0.3973, 0.6688], ["O", 0.4955, 0.0976, 0.5091], ["O", 0.8686, 0.7073, 0.0201], ["O", 0.2439, 0.5515, 0.5128], ["O", 0.726, 0.1426, 0.4367], ["O", 0.3203, 0.8944, 0.2554], ["O", 0.83, 0.3249, 0.3013], ["O", 0.8906, 0.7623, 0.506], ["O", 0.0482, 0.4257, 0.3313], ["O", 0.6002, 0.0675, 0.9013], ["Ti", 0.3025, 0.8452, 0.3956], ["O", 0.0431, 0.0063, 0.1181], ["Ba", 0.2451, 0.3848, 0.6551], ["Ba", 0.533, 0.2403, 0.3417], ["O", 0.3821, 0.8297, 0.8559], ["Ba", 0.1743, 0.6095, 0.2971], ["O", 0.2214, 0.3602, 0.0618], ["Ti", 0.1848, 0.4959, 0.0004], ["O", 0.0223, 0.6962, 0.7822], ["O", 0.5493, 0.0842, 0.1832], ["O", 0.587, 0.8228, 0.3966], ["Ti", 0.8063, 0.6397, 0.4989], ["O", 0.8365, 0.0768, 0.2372], ["O", 0.4307, 0.9955, 0.0098], ["Ti", 0.1954, 0.1086, 0.7294], ["O", 0.2192, 0.6268, 0.0635], ["O", 0.2239, 0.2162, 0.8615], ["O", 0.6983, 0.6134, 0.3805], ["O", 0.7644, 0.1018, 0.7503], ["Ti", 0.3589, 0.628, 0.5511], ["O", 0.9771, 0.2544, 0.1352], ["O", 0.6478, 0.2279, 0.0292], ["Ba", 0.0089, 0.2957, 0.9149], ["O", 0.1124, 0.291, 0.5136], ["O", 0.039, 0.4709, 0.0895], ["Ti", 0.934, 0.1059, 0.1203], ["O", 0.3119, 0.7496, 0.6427], ["O", 0.7432, 0.6206, 0.6361], ["Ti", 0.8805, 0.6756, 0.1694], ["O", 0.6287, 0.4264, 0.2395], ["O", 0.3269, 0.4677, 0.9105], ["Ti", 0.322, 0.2995, 0.9518], ["O", 0.32, 0.1463, 0.373]]}, "run_times": ["r²SCAN and HSE06 on the channel's crystal in our DFT code (4 atoms): 11 s on 16 vCPUs (Intel Xeon).", "melt, quench and vibrations of the glass with PET-MAD, 6 runs (99 atoms): 2,505 to 2,643 s each on 4 vCPUs (AMD EPYC).", "r²SCAN relaxation of the glass in our DFT code, 6 runs (99 atoms): 275 to 1,051 s each on 16 vCPUs (Intel Xeon).", "levels of the glass in our DFT code, once with HSE06 and twice with dielectric-dependent PBE0, 6 runs (99 atoms): 404 to 877 s each on 16 vCPUs (Intel Xeon).", "melt and quench of the insulator on the channel with PET-MAD, 10 runs (281 atoms): 1,150 to 4,694 s each on 16 vCPUs (AMD EPYC).", "r²SCAN relaxation of the stack in our DFT code, 10 runs (371 atoms): 563 to 2,045 s each on 16 vCPUs (Intel Xeon)."]}